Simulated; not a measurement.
{"formula": "Bi2InS4F", "space_group": "C2/m", "property": "Seebeck coefficient against doping and temperature", "of": {"carriers": "electrons"}, "method": {"name": "Boltzmann equation at a constant relaxation time, on HSE06's bands with spin–orbit coupling, as our own script fitted them to its levels and r²SCAN's", "program": "The DFT code and BoltzTraP2 26.3.1", "known_error": "In our only tests with gaps over 1 eV in r²SCAN, on three oxides and TiCoSb, whose gaps reach 2.2 eV, it fell short of all 14 measured coefficients, typically by a third."}, "notes": ["BoltzTraP2 interpolated the bands from 577 k-points that symmetry leaves distinct, and misses further points near the edges by about 2 meV.", "Each mass is that of one parabolic band with as many electrons and the same conductivity or Seebeck coefficient.", "The values without an axis are for grains of all orientations side by side. In so low a symmetry the axes are the conductivity's principal ones, which are found anew at each doping and temperature.", "While one sign of carrier conducts, the coefficient depends on how the relaxation time changes with energy, and not on its length. The second set of values has scattering in proportion to the density of states, which in doped crystals missed measurements by more, nearly always falling short, and sometimes had the wrong sign.", "The highest power factor is sought among the dopings of 10¹⁷ to 10²¹ per cm³ that give the coefficient the carriers' own sign, and leave the Fermi level within 0.5 eV of the gap.", "Doping only moves the Fermi level in the static crystal's bands, which is crude at 10²¹ per cm³. Phonon drag and polarons are left out, and whether the crystal can be so doped or so heated isn't calculated.", "The remaining notes are on the crystal's structure and ground state.", "Without spin–orbit coupling, the gap in r²SCAN of a compound of Pb, Bi or Po can be far wider than the real one, as it is in PbTe and Bi₂Te₃.", "With spin–orbit coupling a gap in r²SCAN is usually too narrow, so it needn't be nearer the real one than the gap without."], "caution": "The crystal's structure or ground state is in some doubt; see the notes after the results.", "values": {"net_doping_per_cm3": [1e+18, 1e+19, 1e+20, 1e+21], "seebeck_coefficient_microvolt_per_K": {"300 K": [-558, -361, -170, -42], "600 K": [-638, -440, -245, -84], "900 K": [-688, -490, -294, -121]}, "seebeck_coefficient_with_scattering_by_density_of_states_microvolt_per_K": {"300 K": [-527, -330, -144, -21], "600 K": [-600, -402, -208, -44], "900 K": [-642, -444, -247, -69]}, "seebeck_coefficient_by_axis_microvolt_per_K": {"best conducting": {"300 K": [-559, -362, -172, -47], "600 K": [-642, -444, -249, -84], "900 K": [-689, -491, -294, -113]}, "second": {"300 K": [-549, -351, -160, -28], "600 K": [-621, -423, -228, -69], "900 K": [-670, -472, -276, -112]}, "third": {"300 K": [-593, -394, -196, -46], "600 K": [-665, -467, -269, -110], "900 K": [-723, -525, -329, -161]}}, "conductivity_over_relaxation_time_1e18_per_ohm_m_s": {"300 K": [0.025, 0.25, 2.5, 23], "600 K": [0.025, 0.25, 2.5, 23], "900 K": [0.024, 0.24, 2.4, 22]}, "conductivity_over_relaxation_time_by_axis_1e18_per_ohm_m_s": {"best conducting": {"300 K": [0.043, 0.43, 4.3, 44], "600 K": [0.043, 0.43, 4.3, 42], "900 K": [0.042, 0.42, 4.2, 39]}, "second": {"300 K": [0.026, 0.26, 2.6, 18], "600 K": [0.024, 0.24, 2.3, 17], "900 K": [0.021, 0.21, 2.0, 16]}, "third": {"300 K": [0.0064, 0.065, 0.74, 9.0], "600 K": [0.0081, 0.081, 0.84, 9.5], "900 K": [0.0089, 0.09, 0.91, 10]}}, "fermi_level_above_the_conduction_band_bottom_eV": {"300 K": [-0.11, -0.05, 0.03, 0.22], "600 K": [-0.26, -0.14, -0.01, 0.21], "900 K": [-0.44, -0.26, -0.07, 0.19]}, "conductivity_mass_in_electron_masses": {"300 K": [1.1, 1.1, 1.1, 1.2], "600 K": [1.1, 1.1, 1.1, 1.2], "900 K": [1.2, 1.2, 1.2, 1.3]}, "seebeck_mass_in_electron_masses": {"300 K": [1.7, 1.6, 1.6, 1.4], "600 K": [1.5, 1.5, 1.5, 1.5], "900 K": [1.5, 1.5, 1.5, 1.5]}, "highest_power_factor_over_relaxation_time_1e10_W_per_m_K2_s": {"300 K": 7.5, "600 K": 18, "900 K": 32}, "doping_at_that_power_factor_per_cm3": {"300 K": 1e+20, "600 K": 4e+20, "900 K": 7e+20}, "seebeck_coefficient_at_that_power_factor_microvolt_per_K": {"300 K": -147, "600 K": -146, "900 K": -142}, "gap_of_these_bands_eV": 2.22}, "structure": {"cell": {"a": 12.732, "b": 3.824, "c": 9.488, "beta": 125.86}, "sites": [["Bi", "4i", 0.1731, 0, 0.7301], ["In", "2a", 0, 0, 0], ["S", "4i", 0.2016, 0, 0.3123], ["S", "4i", 0.3849, 0, 0.0607], ["F", "2d", 0, 0.5, 0.5]], "relaxed_in": "r²SCAN", "starting_structure": "a calculated one from the Open Quantum Materials Database"}, "ground_state": {"method": "r²SCAN", "program": "dft", "energy_above_hull_meV_per_atom": 65, "magnetic_order": "none"}, "notes_on_the_results": {"notes": ["The bands are r²SCAN's, corrected by a fit to HSE06's own levels at 60 k-points. Near the edges the fit misses a point that is left out of it by about 8 meV, on average.", "The bands have a gap of 2.22 eV, against a gap of 1.75 eV in r²SCAN with spin–orbit coupling.", "Within 0.3 eV of their bottom, the conduction bands have minima at the zone-boundary point k = (1, 0, 0) (one valley) and at a point near k = (0, 0.41, 0.5) (2 valleys, 0.29 eV higher). Here k is in the reciprocal axes of the conventional cell. Valleys with a barrier of under 15 meV between them count as one.", "The remaining notes are on the crystal's structure and ground state.", "The crystal's relaxation moved far from the starting structure."]}, "run_times": {"this_property": ["r²SCAN+SOC single point with band energies, 8 runs (8 atoms, 48 k-points): from 9 s (bands at 12 k-points) to 27 s (bands at 97 k-points) on 16 vCPUs, summing to 2.6 min.", "Gaussian-process model of a hybrid's correction to the bands, 3 runs: 1 to 2 s each on 4 vCPUs (AMD EPYC), summing to 4 s.", "HSE06+SOC single point with band energies, 2 runs (8 atoms, 24 k-points, light settings): 88 s (bands at 20 k-points) and 3.0 min (bands at 28 k-points) on 16 vCPUs (Intel Xeon).", "BoltzTraP2, band interpolation and Boltzmann transport (8 atoms, 7 bands, 577 irreducible k-points): 4 s on 4 vCPUs (AMD EPYC).", "BoltzTraP2, band interpolation and search for valleys (8 atoms, 7 bands, 577 irreducible k-points): 3 s on 4 vCPUs (AMD EPYC).", "Together these used 1.9 vCPU-hours."]}}